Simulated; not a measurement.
{"formula": "Sr3WN4", "space_group": "Pbca", "property": "electric field gradients and quadrupole couplings", "method": {"name": "r²SCAN", "program": "dft", "known_error": "In our tests on 74 crystals, 83 quadrupole couplings of various elements lay typically 10% from the measured ones, and within 25% four times in five, though small ones can be far off."}, "notes": ["The gradients are for atoms at rest. Vzz is the tensor's principal value of largest size. A coupling is the size of eQVzz/h, for the isotope's tabulated quadrupole moment Q (Stone, IAEA, INDC(NDS)-0833, 2021). A site's number counts its element's sites in the structure's order.", "Spin–orbit coupling is left out, which can move the gradients at and beside W. In our tests it moved some heavy elements' by next to nothing, and Bi's in Bi₂Se₃ by over half.", "We haven't compared a gradient at W with measurement, so the known error doesn't cover it.", "The remaining notes are on the crystal's structure and ground state.", "The gap in r²SCAN is typically 20 to 30% too narrow, by our tests."], "caution": "Some of these results are doubtful; see the notes after them.", "structure": {"cell": {"a": 9.749, "b": 11.584, "c": 10.536}, "sites": [["Sr", "8c", 0.0274, 0.1028, 0.1246], ["Sr", "8c", 0.1345, 0.6456, 0.0275], ["Sr", "8c", 0.1916, 0.1162, 0.7118], ["W", "8c", 0.19, 0.1122, 0.3992], ["N", "8c", 0.0575, 0.0073, 0.3415], ["N", "8c", 0.1106, 0.224, 0.5031], ["N", "8c", 0.1881, 0.5309, 0.5038], ["N", "8c", 0.2156, 0.6788, 0.2628]], "relaxed_in": "r²SCAN", "starting_structure": "a guess, made by putting other elements into a known structure and scaling its cell"}, "values": {"sites": {"Sr1": {"Vzz_1e21_V_per_m2": -5.59, "asymmetry": 0.9, "isotope": "87Sr", "quadrupole_coupling_size_MHz": 41.2, "highest_NQR_line_MHz": 6.4}, "Sr2": {"Vzz_1e21_V_per_m2": -7.56, "asymmetry": 0.83, "isotope": "87Sr", "quadrupole_coupling_size_MHz": 55.8, "highest_NQR_line_MHz": 8.76}, "Sr3": {"Vzz_1e21_V_per_m2": 4.91, "asymmetry": 0.83, "isotope": "87Sr", "quadrupole_coupling_size_MHz": 36.2, "highest_NQR_line_MHz": 5.69}, "W": {"Vzz_1e21_V_per_m2": 7.55, "asymmetry": 0.97}, "N1": {"Vzz_1e21_V_per_m2": 2.01, "asymmetry": 0.51, "Vzz_axis": "at 85° to its shortest bond (to W)", "isotope": "14N", "quadrupole_coupling_size_MHz": 0.992, "highest_NQR_line_MHz": 0.87}, "N2": {"Vzz_1e21_V_per_m2": -2.2, "asymmetry": 0.58, "Vzz_axis": "towards a neighbouring W", "isotope": "14N", "quadrupole_coupling_size_MHz": 1.09, "highest_NQR_line_MHz": 0.974}, "N3": {"Vzz_1e21_V_per_m2": -2.15, "asymmetry": 0.73, "Vzz_axis": "towards a neighbouring W", "isotope": "14N", "quadrupole_coupling_size_MHz": 1.06, "highest_NQR_line_MHz": 0.991}, "N4": {"Vzz_1e21_V_per_m2": -2.6, "asymmetry": 0.47, "Vzz_axis": "towards a neighbouring W", "isotope": "14N", "quadrupole_coupling_size_MHz": 1.29, "highest_NQR_line_MHz": 1.12}}}, "ground_state": {"method": "r²SCAN", "program": "dft", "energy_above_hull_meV_per_atom": 0, "magnetic_order": "none"}, "notes_on_the_results": {"notes": ["By Löwdin's projections, N2's p orbital along the axis of Vzz holds 1.40 electrons, and the two across it 1.39 each on average; N3's p orbital along the axis of Vzz holds 1.40 electrons, and the two across it 1.39 each on average; N4's p orbital along the axis of Vzz holds 1.41 electrons, and the two across it 1.38 each on average. These counts move charge from anions to cations, so they compare only between sites with like neighbours, and to about 0.03 electron. In our tests an imbalance of under 0.2 electron followed the gradient poorly.", "Where the asymmetry is near 1, Vzz's sign and axis say little."]}, "run_times": {"this_property": ["r²SCAN single point with electric field gradients (64 atoms, 36 k-points): 34 s on 16 vCPUs (Intel Xeon).", "r²SCAN single point (64 atoms, 36 k-points): 44 s on 16 vCPUs (Intel Xeon).", "Together these used 21 vCPU-minutes."]}}